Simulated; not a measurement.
{"formula": "CaLaZnGe", "space_group": "F-43m", "property": "plasma frequency and Fermi velocity", "method": {"name": "r²SCAN", "program": "The DFT code and BoltzTraP2 26.3.1", "known_error": "In our tests on 28 metals, its plasma frequencies missed the measured ones by 13% in the median and were mostly too high, most of all in the magnets Fe and FeSn, at 1.7 and 2.6 times the measured."}, "notes": ["BoltzTraP2 interpolated the bands from 195 irreducible k-points. The sums over the Fermi surface are at 300 K, without spin–orbit coupling. The plasma frequency is Drude's, unscreened. All electrons are taken to have one mean free path λ, which isn't calculated. Correlations that make electrons heavier are left out."], "structure": {"cell": {"a": 7.378}, "sites": [["Ca", "4a", 0, 0, 0], ["La", "4b", 0.5, 0.5, 0.5], ["Zn", "4c", 0.25, 0.25, 0.25], ["Ge", "4d", 0.75, 0.75, 0.75]], "relaxed_in": "r²SCAN", "starting_structure": "a calculated one from the Alexandria database"}, "values": {"plasma_frequency_eV": 4.37, "rms_fermi_velocity_1e5_m_per_s": 4.97, "resistivity_times_mean_free_path_1e-16_ohm_m2": 13.6}, "ground_state": {"method": "r²SCAN", "program": "dft", "energy_above_hull_meV_per_atom": 136, "magnetic_order": "none"}, "notes_on_the_results": {"notes": ["On their own k-mesh, these sums have 0.74 states per eV and atom at the Fermi level."]}, "run_times": {"this_property": ["r²SCAN single point with band energies, 5 runs (4 atoms, 432 k-points): from 5 s (bands at 35 k-points) to 39 s (bands at 320 k-points) on 4 vCPUs, summing to 1.9 min.", "BoltzTraP2, band interpolation and Boltzmann transport, 3 runs (4 atoms, 4 bands): from 6 s (35 irreducible k-points) to 6 s (195 irreducible k-points) on 4 vCPUs (AMD EPYC), summing to 18 s.", "Together these used 8.8 vCPU-minutes."]}}